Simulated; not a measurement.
{"material": "amorphous SiO₂/largely crystalline HfO₂ with an oxide layer of 50% Mg and 50% Sc", "family": "dipole layers between amorphous silica and largely crystalline hafnia", "design": {"dopant": "Sc", "codopant": "Mg", "share": 50}, "added_cations_1e14_per_cm2": {"Mg": 3.63, "Sc": 3.63}, "method": "Learned potentials made this structure. NEP89 quenched the two films, and PET-MAD relaxed them, and then, with every mass set to 25 u, melted the middle of the stack at 5000 K, held it at 3200 K for 4.5 ps, cooled it to 1400 K in 9 ps and then to 100 K, and relaxed it. r²SCAN at 500 eV (PAW, Γ point, dipole correction) then relaxed it for up to 12 steps, towards 0.12 eV/Å. Atoms tagged 0 stayed where the potentials put them, and those tagged 2 moved as one body. The undoped stacks' and crystalline oxides' values were calculated beforehand in the DFT code, with the same PAW files. A threshold shift is the vacuum step of a blank, which is the same stack with a layer of HfO₂, less this stack's.", "check_against_measurements": "This method missed its check: for six elements, differences between mean shifts were 0.32 V off, where 0.25 was allowed and predicting no change gives 0.44. That supports a large change's direction, and not its size. The other quantities are unchecked. Measured with Sc alone, in other stacks: −0.05 V for a whole film of its oxide, with fixed charge taken out (Adachi et al., ECS Transactions 11(4), 157, 2007).", "limits": "There is no silicon channel, gate metal or fixed charge, and the layer was put at the interface by hand. The potentials have no explicit long-range electrostatics. PET-MAD's energies favour large dipoles more than r²SCAN's do, so it probably exaggerates differences between layers. The slab's free faces can set its gap. The melt's height is fixed by an assumed volume for each oxide, which the added thickness mostly repeats.", "note": "This is one small glass. Its step scatters from glass to glass by 0.6 to 1.2 V, depending on the layer, so only the mean of many is a prediction. A state's shares are as the DFT code divides it among the atoms, and another division would give other shares.", "zero_of_the_shifts": "The blank only adds HfO₂ to HfO₂, which should shift nothing, yet its vacuum step lies 0.26 ± 0.05 V from that of the stack with no layer, for an unknown cause. So the zero of these shifts is unsure by about that much, and those from the blank were mostly more negative than the measured ones.", "threshold_shift_of_all_cells_V": {"mean": -0.277, "standard_error": 0.072, "cells": 128, "mean_from_the_stack_with_no_layer": -0.012}, "r2SCAN": {"vacuum_step_hafnia_less_silica_eV": -1.402, "slab_gap_eV": 4.348, "highest_filled_state_shares": {"Si": 0.01, "O": 0.95, "Hf": 0.03, "Mg": 0.01, "Sc": 0.01}, "lowest_empty_state_shares": {"Si": 0.0, "O": 0.4, "Hf": 0.58, "Mg": 0.0, "Sc": 0.01}, "threshold_shift_V": -0.62, "largest_force_left_eV_per_angstrom": 0.108, "dopants": {"Mg": {"effective_coordination_number": 4.02, "oxygen_bond_angstrom": 2.011, "share_of_its_oxygens_on_Si": 0.59, "share_of_its_oxygens_on_Hf": 0.47}, "Sc": {"effective_coordination_number": 4.73, "oxygen_bond_angstrom": 2.052, "share_of_its_oxygens_on_Si": 0.32, "share_of_its_oxygens_on_Hf": 0.74}}, "Si_O_Si_bridges": 41, "oxygens_on_one_Si": 14, "O_O_bonds": 0}, "structure_from_the_learned_potentials": {"cell_angstrom": [10.5, 10.5, 29.0], "elements": "Si O Si O Si O Si Si O O O Si O Si O O O Si O O O O Si O Si O O O O Si O O O O O O Si Si Si Si Si O O O O O Si O O O O O O O O O Si O O O Si Si O O O Si O Si O O Si Si O O Hf Hf O O Hf O Hf O O O O Hf Hf O Hf O Hf O O Hf O O O O O Hf O Hf O O O O Hf O O O O Hf O O Hf O O Hf Hf O O Hf O Hf Hf O Hf O O O Hf O O O Hf O O O O O O Hf Hf O O O O O O O O Mg Sc Sc Mg Mg Sc Mg O O O Sc", "tags": "010100001111110111111101100110010010111010000111100000100001010011010010121221122121122112221112211121211111221211112211122212121221221222121222111111111111111111", "positions_angstrom": [[3.743, 9.258, 7.593], [4.825, 3.948, 11.129], [0.996, 9.025, 6.751], [3.942, 1.503, 11.148], [5.669, 6.847, 7.759], [3.729, 0.395, 7.806], [1.188, 6.043, 6.432], [9.689, 3.949, 6.201], [8.796, 9.164, 12.892], [2.618, 7.283, 13.45], [10.351, 5.576, 15.044], [8.701, 0.659, 9.499], [1.227, 7.98, 10.875], [1.34, 4.167, 11.223], [6.398, 7.084, 9.184], [6.109, 5.278, 12.968], [2.841, 4.85, 15.662], [6.273, 4.279, 11.735], [0.079, 4.521, 10.267], [8.887, 9.618, 9.787], [7.064, 2.971, 12.245], [0.428, 2.514, 15.159], [3.985, 4.706, 6.553], [8.822, 1.515, 13.432], [3.852, 3.644, 16.073], [5.349, 4.508, 5.628], [6.988, 3.467, 7.461], [8.737, 1.455, 10.916], [4.178, 9.65, 11.954], [10.188, 5.199, 8.866], [9.614, 4.097, 7.828], [1.982, 10.349, 10.512], [8.946, 6.193, 9.151], [3.477, 3.138, 6.792], [0.845, 3.452, 12.598], [4.702, 2.614, 8.873], [5.483, 9.841, 12.899], [7.744, 7.946, 12.822], [3.971, 2.864, 10.313], [4.295, 1.884, 7.489], [7.769, 1.513, 12.196], [2.595, 9.152, 6.444], [4.532, 5.652, 7.804], [8.241, 4.316, 5.495], [0.747, 9.041, 8.362], [2.425, 3.385, 10.294], [1.601, 6.991, 12.256], [8.06, 7.3, 11.331], [0.068, 7.059, 12.867], [8.18, 1.117, 6.457], [0.695, 7.567, 6.085], [9.844, 1.242, 8.466], [0.072, 10.287, 6.263], [0.232, 5.026, 5.614], [2.019, 5.596, 11.597], [2.716, 5.594, 6.028], [6.854, 4.629, 6.31], [5.634, 1.477, 6.677], [7.288, 1.22, 8.868], [6.598, 0.391, 12.314], [9.772, 1.103, 6.815], [9.93, 7.02, 14.41], [5.046, 8.304, 7.256], [3.22, 8.6, 8.986], [7.159, 4.95, 10.56], [7.6, 6.388, 10.018], [6.85, 6.189, 6.82], [1.793, 8.995, 9.648], [0.929, 5.877, 8.043], [10.278, 2.436, 6.017], [3.022, 0.296, 11.723], [7.044, 1.832, 7.372], [8.252, 6.906, 14.044], [3.035, 3.092, 21.492], [7.488, 2.414, 16.523], [1.786, 6.584, 23.078], [5.89, 4.839, 23.502], [9.342, 4.803, 19.895], [2.927, 10.263, 19.406], [0.64, 4.835, 23.505], [1.787, 3.087, 23.078], [3.878, 3.393, 17.723], [8.284, 3.086, 21.493], [7.636, 1.326, 18.508], [9.298, 3.123, 17.52], [9.698, 8.334, 21.974], [7.036, 3.087, 23.079], [3.493, 2.315, 15.23], [2.539, 3.299, 19.242], [0.642, 8.335, 23.499], [4.449, 8.339, 21.974], [5.564, 10.088, 21.689], [6.705, 6.472, 18.614], [5.363, 4.968, 18.202], [5.72, 1.328, 16.592], [0.642, 1.337, 23.501], [8.284, 6.59, 21.492], [9.628, 1.382, 19.916], [9.409, 8.291, 19.833], [0.671, 5.196, 16.992], [3.083, 4.84, 23.451], [8.59, 6.554, 19.264], [0.312, 6.583, 21.689], [1.679, 5.205, 19.049], [4.21, 10.011, 17.788], [4.2, 8.355, 19.904], [8.747, 10.129, 19.198], [6.921, 9.403, 18.692], [0.314, 3.087, 21.688], [3.033, 10.086, 21.491], [10.225, 8.416, 15.205], [9.699, 4.835, 21.975], [4.231, 4.789, 19.834], [9.642, 6.237, 17.66], [0.224, 1.589, 17.002], [5.038, 10.262, 14.377], [8.334, 1.34, 23.45], [1.785, 10.085, 23.076], [3.855, 0.26, 15.867], [1.81, 8.627, 18.826], [4.413, 1.232, 19.848], [9.699, 1.337, 21.975], [5.891, 1.337, 23.504], [7.035, 6.588, 23.077], [8.524, 3.012, 19.37], [3.084, 8.337, 23.449], [2.778, 6.9, 19.246], [3.083, 1.339, 23.444], [4.167, 6.659, 17.818], [8.33, 4.838, 23.447], [4.449, 4.838, 21.975], [6.868, 3.676, 18.368], [8.334, 8.338, 23.451], [8.283, 10.088, 21.493], [3.341, 6.957, 15.342], [5.563, 3.087, 21.69], [3.034, 6.587, 21.492], [5.892, 8.34, 23.501], [5.412, 4.225, 16.078], [0.31, 10.086, 21.689], [7.923, 3.811, 15.099], [4.451, 1.337, 21.973], [7.037, 10.087, 23.08], [5.563, 6.589, 21.687], [10.14, 10.156, 17.764], [5.273, 6.827, 15.333], [2.996, 8.866, 15.755], [8.841, 1.056, 15.988], [1.797, 0.42, 16.429], [1.719, 6.884, 16.814], [1.823, 1.385, 19.183], [9.22, 10.326, 14.456], [6.59, 5.476, 14.788], [9.623, 3.324, 14.024], [9.685, 8.62, 11.153], [5.497, 8.103, 18.41], [5.782, 0.624, 18.484], [1.942, 2.33, 13.917], [2.264, 0.673, 13.061], [6.222, 8.377, 12.961], [1.289, 3.287, 17.583], [1.12, 8.912, 16.798]]}, "structure_after_r2SCAN": {"cell_angstrom": [10.5, 10.5, 29.0], "elements": "Si O Si O Si O Si Si O O O Si O Si O O O Si O O O O Si O Si O O O O Si O O O O O O Si Si Si Si Si O O O O O Si O O O O O O O O O Si O O O Si Si O O O Si O Si O O Si Si O O Hf Hf O O Hf O Hf O O O O Hf Hf O Hf O Hf O O Hf O O O O O Hf O Hf O O O O Hf O O O O Hf O O Hf O O Hf Hf O O Hf O Hf Hf O Hf O O O Hf O O O Hf O O O O O O Hf Hf O O O O O O O O Mg Sc Sc Mg Mg Sc Mg O O O Sc", "tags": "010100001111110111111101100110010010111010000111100000100001010011010010121221122121122112221112211121211111221211112211122212121221221222121222111111111111111111", "positions_angstrom": [[3.743, 9.258, 7.593], [4.766, 4.044, 11.056], [0.996, 9.025, 6.751], [3.847, 1.622, 11.209], [5.669, 6.847, 7.759], [3.729, 0.395, 7.806], [1.188, 6.043, 6.432], [9.689, 3.949, 6.201], [8.778, 9.231, 12.811], [2.615, 7.351, 13.372], [10.345, 5.661, 14.896], [8.706, 0.686, 9.502], [1.252, 8.012, 10.829], [1.348, 4.194, 11.157], [6.398, 7.084, 9.184], [6.094, 5.382, 12.842], [2.805, 4.995, 15.482], [6.224, 4.328, 11.659], [0.044, 4.54, 10.272], [8.872, 9.65, 9.806], [6.946, 2.986, 12.174], [0.377, 2.577, 15.018], [3.985, 4.706, 6.553], [8.731, 1.58, 13.368], [3.814, 3.78, 15.854], [5.349, 4.508, 5.628], [6.988, 3.467, 7.461], [8.765, 1.561, 10.868], [4.181, 9.69, 11.796], [10.188, 5.199, 8.866], [9.614, 4.097, 7.828], [1.967, 10.402, 10.474], [8.946, 6.193, 9.151], [3.477, 3.138, 6.792], [0.862, 3.439, 12.5], [4.702, 2.614, 8.873], [5.494, 9.895, 12.726], [7.727, 8.018, 12.735], [3.934, 2.921, 10.278], [4.295, 1.884, 7.489], [7.729, 1.573, 12.097], [2.595, 9.152, 6.444], [4.532, 5.652, 7.804], [8.241, 4.316, 5.495], [0.747, 9.041, 8.362], [2.398, 3.448, 10.165], [1.61, 7.028, 12.191], [8.066, 7.309, 11.29], [0.054, 7.126, 12.753], [8.18, 1.117, 6.457], [0.695, 7.567, 6.085], [9.844, 1.242, 8.466], [0.072, 10.287, 6.263], [0.232, 5.026, 5.614], [2.011, 5.619, 11.552], [2.716, 5.594, 6.028], [6.854, 4.629, 6.31], [5.634, 1.477, 6.677], [7.288, 1.22, 8.868], [6.598, 0.407, 12.08], [9.772, 1.103, 6.815], [9.91, 7.104, 14.29], [5.046, 8.304, 7.256], [3.22, 8.6, 8.986], [7.172, 4.935, 10.5], [7.602, 6.386, 10.001], [6.85, 6.189, 6.82], [1.801, 9.032, 9.629], [0.929, 5.877, 8.043], [10.278, 2.436, 6.017], [3.004, 0.323, 11.692], [7.044, 1.832, 7.372], [8.237, 6.989, 13.958], [2.99, 3.318, 21.218], [7.461, 2.551, 16.314], [1.741, 6.81, 22.804], [5.844, 5.065, 23.228], [9.282, 5.043, 19.634], [2.876, 10.438, 19.143], [0.594, 5.061, 23.23], [1.741, 3.313, 22.804], [3.865, 3.542, 17.498], [8.239, 3.312, 21.218], [7.543, 1.556, 18.345], [9.299, 3.302, 17.288], [9.653, 8.56, 21.7], [6.991, 3.313, 22.805], [3.463, 2.447, 15.02], [2.536, 3.457, 19.009], [0.596, 8.561, 23.224], [4.403, 8.565, 21.7], [5.518, 10.314, 21.414], [6.646, 6.674, 18.355], [5.338, 5.157, 17.925], [5.693, 1.492, 16.36], [0.596, 1.563, 23.227], [8.238, 6.816, 21.218], [9.603, 1.604, 19.625], [9.354, 8.511, 19.581], [0.631, 5.339, 16.834], [3.037, 5.066, 23.176], [8.525, 6.79, 19.002], [0.267, 6.809, 21.414], [1.651, 5.354, 18.868], [4.172, 10.182, 17.543], [4.17, 8.54, 19.624], [8.688, 10.336, 18.943], [6.888, 9.589, 18.394], [0.269, 3.313, 21.414], [2.987, 10.312, 21.216], [10.204, 8.502, 15.066], [9.654, 5.061, 21.701], [4.215, 5.019, 19.561], [9.598, 6.443, 17.427], [0.228, 1.72, 16.896], [5.082, 10.373, 14.191], [8.288, 1.566, 23.176], [1.74, 10.311, 22.801], [3.816, 0.381, 15.614], [1.764, 8.806, 18.629], [4.326, 1.465, 19.581], [9.654, 1.563, 21.7], [5.845, 1.563, 23.23], [6.989, 6.814, 22.803], [8.489, 3.246, 19.112], [3.038, 8.563, 23.175], [2.74, 7.068, 18.984], [3.038, 1.565, 23.169], [4.111, 6.838, 17.524], [8.285, 5.064, 23.173], [4.403, 5.064, 21.701], [6.862, 3.907, 18.077], [8.289, 8.564, 23.176], [8.238, 10.314, 21.219], [3.389, 7.075, 15.271], [5.517, 3.313, 21.416], [2.988, 6.813, 21.218], [5.846, 8.566, 23.227], [5.364, 4.364, 15.832], [0.265, 10.312, 21.414], [7.922, 3.947, 14.909], [4.406, 1.563, 21.698], [6.992, 10.313, 22.805], [5.517, 6.815, 21.413], [10.136, 10.28, 17.573], [5.337, 7.002, 15.219], [2.978, 8.987, 15.575], [8.794, 1.152, 15.896], [1.77, 0.556, 16.219], [1.698, 7.024, 16.696], [1.754, 1.543, 18.893], [9.181, 10.403, 14.38], [6.597, 5.602, 14.652], [9.609, 3.396, 13.876], [9.714, 8.616, 11.119], [5.454, 8.3, 18.095], [5.724, 0.806, 18.245], [1.881, 2.319, 13.807], [2.29, 0.597, 13.089], [6.2, 8.425, 12.826], [1.287, 3.452, 17.372], [1.093, 9.048, 16.6]]}, "run_times": ["melt and quench of 2 cells with the learned potential PET-MAD, 64 runs (162 atoms): 2,001 to 4,975 s each on 4 vCPUs (AMD EPYC, Intel Xeon).", "r²SCAN relaxation, 128 runs (162 atoms): 108 to 693 s each on 16 vCPUs (AMD EPYC, Intel Xeon).", "HSE06 single point, 4 runs (162 atoms): 415 to 692 s each on 16 vCPUs (AMD EPYC)."]}